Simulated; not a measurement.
{"formula": "Rb2TeI6", "space_group": "Fm-3m", "property": "relaxed structure and ground state", "method": {"name": "B3LYP", "program": "dft", "in_general": "The crystal is relaxed with density functional theory in a plane-wave PAW code, using B3LYP, a hybrid functional that was fitted to molecules, with a fifth of exact exchange, with spin. DFT starts from a learned potential's guess (PET-MAD or PET-OMat) where that lies near the starting structure, and from the starting structure too where the guess goes far. A few collinear magnetic orders are tried wherever a moment survives, and the relaxation keeps the starting symmetry unless such an order lowers it. All this is at 0 K, for perfectly ordered crystals, without zero-point energy, spin–orbit coupling, a Hubbard U or long-range dispersion forces. Here r²SCAN relaxes each crystal first and searches its magnetic orders. B3LYP then relaxes it again on a coarser k-mesh, and its energy is corrected to the usual mesh by the change that r²SCAN shows between the two. In HSE06, where we tested it, that leaves an error of about 2 meV per atom in an insulator, and up to 20 in a metal. Where both functionals give a crystal no moments and a gap of over 0.15 eV, and r²SCAN shows that the coarser mesh displaces its structure, that is corrected in the same way.", "caveats": ["Spin–orbit coupling, which is left out, may narrow this gap. In our tests on 207 iodides, pooled over methods from PBE and r²SCAN to hybrids and G₀W₀, it took 0.2 eV off the gap in the median, and up to 0.5."]}, "values": {"volume_Å3_per_atom": 50.26, "density_g_per_cm3": 3.89, "formation_energy_eV_per_atom": -0.826, "band_gap_eV": 2.48, "least_direct_gap_eV": 2.66, "magnetic_order": "none"}, "structure": {"cell": {"a": 12.185}, "sites": [["Rb", "8c", 0.25, 0.25, 0.25], ["Te", "4a", 0, 0, 0], ["I", "24e", 0.2451, 0, 0]], "relaxed_in": "B3LYP", "starting_structure": "a calculated one from the Materials Cloud three-dimensional crystals database, as copied in the data set Massive Atomic Diversity", "before_relaxation": {"space_group": "Fm-3m", "cell": {"a": 11.494}, "sites": [["Rb", "8c", 0.25, 0.25, 0.25], ["Te", "4a", 0, 0, 0], ["I", "24e", 0.2546, 0, 0]]}}, "notes_on_the_results": {"notes": ["Relaxed Rb₂TeI₆: space group Fm-3m, 9 atoms in the primitive cell, 50.26 Å³ per atom, 3.89 g/cm³", "Neighbours: Rb has 12 I at 4.31 Å [RbI₁₂ cuboctahedron]. Te has 6 I at 2.99 Å [TeI₆ octahedron]. I has 1 Te at 2.99 Å and 4 Rb at 4.31 Å.", "Formation energy: −0.826 eV per atom, from bcc Rb (space group Im-3m), trigonal Te (space group P3_121) and solid I₂ (space group Cmce).", "Magnetism: no moments.", "r²SCAN had relaxed the crystal to 45.36 Å³ per atom.", "Band gap (B3LYP): 2.48 eV, indirect, from a point near k = (0.67, 0.67, 0) to L. At their nearest, the two edges' k-points lie 0.29 Å⁻¹ apart. The least direct gap is 2.66 eV, at L. Spin–orbit coupling, which is left out, may narrow this gap. In our tests on 207 iodides, pooled over methods from PBE and r²SCAN to hybrids and G₀W₀, it took 0.2 eV off the gap in the median, and up to 0.5. On this structure r²SCAN's gap is 1.68 eV, from Γ to L, and its least direct gap is 1.96 eV. Here k is in the reciprocal axes of the conventional cell."]}, "run_times": {"this_calculation": ["r²SCAN single point, 3 runs (9 atoms): from 6 s (16 k-points) to 13 s (5×5×5 k-mesh) on 4 vCPUs, summing to 27 s.", "r²SCAN relaxation, 2 runs (9 atoms): 10 s (3×3×3 k-mesh, 5 steps) and 10 s (5×5×5 k-mesh, 2 steps) on 4 vCPUs (AMD EPYC).", "B3LYP relaxation (9 atoms, 16 k-points, 5 steps): 88 s on 16 vCPUs (Intel Xeon).", "r²SCAN single point with band energies, 2 runs (9 atoms, 3×3×3 k-mesh): 8 s (bands at 13 k-points) and 13 s (bands at 22 k-points) on 4 vCPUs.", "B3LYP single point with band energies, 2 runs (9 atoms, 3×3×3 k-mesh, bands at 1 k-point): 17 to 28 s each on 16 vCPUs.", "Together these used 40 vCPU-minutes."]}}